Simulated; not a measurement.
{"formula": "La3Pd2Ge3", "space_group": "Cmcm", "property": "optical response and colour of a metal", "method": {"name": "r²SCAN", "program": "dft", "known_error": "In our tests on 21 metals, its reflectance near 633 nm missed the measured one by 4 percentage points in the median, but by 19 to 28 in copper, TiN and AuAl₂, and in an earlier test by 38 in VN."}, "notes": ["The spectrum is that of independent particles, without local fields or spin–orbit coupling. The free electrons' damping isn't calculated, but taken as 0.1 eV. The transitions between bands are smeared by 0.1 eV, and their lifetimes, which would smooth peaks and dips, are left out.", "A reflectance is a flat surface's at normal incidence, and the colour is that of its mirror reflection in daylight. They and ε are means over polarisations. The film is free-standing and has that mean ε, and the sunlight is AM1.5G. The sphere is far smaller than the wavelength, and a value for a range is a mean over photon energy.", "r²SCAN misplaces the f levels of La, so the transitions from or to them are unreliable.", "The lowest plasmon is taken as the first energy at which ε₁ rises through zero with an ε₂ under 2, or under 5 if that zero is sharp. The strongest peak of energy loss can lie far higher. Over 8 eV ε₁ often grazes zero, so the plasmon can be many eV wide, and another zero could have counted. Its energy hasn't been tested against measurement."], "structure": {"cell": {"a": 4.383, "b": 11.16, "c": 15.781}, "sites": [["La", "4c", 0, 0.0895, 0.25], ["La", "8f", 0, 0.3637, 0.0942], ["Pd", "8f", 0, 0.3463, 0.6193], ["Ge", "4c", 0, 0.8014, 0.25], ["Ge", "8f", 0, 0.0861, 0.0496]], "relaxed_in": "r²SCAN", "starting_structure": "a calculated one from the Alexandria database"}, "values": {"unscreened_plasma_energy_of_free_electrons_eV": 2.06, "least_unscreened_plasma_energy_over_polarisations_eV": 1.23, "polarisation_of_plasmon_and_onset": "along a", "lowest_plasmon_eV": 13.34, "interband_onset_eV": null, "reflectance_percent": {"450 nm": 41, "550 nm": 44, "633 nm": 46, "650 nm": 46}, "permittivity_at_633_nm": {"ε1": 4.3, "ε2": 15}, "interband_ε2": {"0.5 eV": 26, "0.75 eV": 37, "1 eV": 26, "1.25 eV": 19, "1.5 eV": 18, "2 eV": 15, "3 eV": 12, "5 eV": 8.9}, "colour_CIELAB": {"L*": 72, "a*": 1, "b*": 2, "C*": 3}, "sunlight_absorbed_by_an_opaque_piece_percent": 52, "daylight_through_a_10_nm_film_percent": 31, "width_of_hyperbolic_range_eV": 0.0, "absorption_of_a_small_sphere_in_water_um2_per_um3": {"400 to 700 nm": 15, "700 to 1350 nm": 6.4}, "mean_interband_ε2_from_800_to_2500_nm": 26}, "ground_state": {"method": "r²SCAN", "program": "dft", "energy_above_hull_meV_per_atom": 0, "magnetic_order": "none"}, "notes_on_the_results": {"notes": ["The free electrons' plasma energy is 2.06 eV (2.7 along a, 1.9 along b and 1.2 along c). The plasmon is given for light polarised along a, where the crystal conducts best. That polarisation's ε₁ first rises through zero at 0.69 eV, but with an ε₂ of 25 that is too damped to count as a plasmon. The lowest zero that is sharp, or has little loss, is the plasmon at 13.34 eV.", "Up to 8 eV, the mean ε₂ of the transitions between bands has a local peak of 38 at 0.8 eV. For light polarised along a, the ε₂ of the transitions between bands is already over 1 at 0.3 eV, the lowest energy that is looked at, so no onset is given. A clear window, in which it stays under 1 just above the plasmon, is looked for only where the plasmon lies under 5 eV.", "At 633 nm, depending on the polarisation, it reflects 42% along a, 48% along b and 47% along c, a contrast of 7 points by the unrounded values.", "The absorption of a small sphere of it in water has no strong, clear peak between 0.5 and 5 eV, but rises to 57 μm² per μm³ by 5 eV. The sphere's plasmon needs ε₁ near −3.5 and a small ε₂.", "From 4.12 eV to 4.69 eV, ε₁ is negative for one polarisation and positive for another, and that is the widest of several such stretches. But to count as hyperbolic it has to be larger in size than ε₂ in both, and no such range is 0.05 eV wide. Within that stretch it comes nearest at 4.25 eV, where ε is 0.09 + 10i along a, 0.79 + 11i along b and −0.91 + 12i along c."]}, "run_times": {"this_property": ["r²SCAN single point with independent-particle optics (16 atoms, 160 k-points, 40-point k-mesh for the optics, 312 bands, k·p interpolation between the k-points): 85 s on 16 vCPUs (AMD EPYC)."]}}